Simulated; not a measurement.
{"formula": "BaSr4Cu2N4", "space_group": "P4/ncc", "property": "relaxed structure and formation energy", "method": {"name": "r²SCAN", "program": "dft", "known_error": "On compounds other than oxides and halides in our tests, it missed measured formation enthalpies by 0.06 eV per atom and volumes by 1.6% on average. Its competing phases and elements may have used any of our builds. Put on one zero, their energies agreed within 0.13 meV per atom in nine of ten, but about one magnetic run in fifty ended in another state."}, "notes": ["A learned potential took the relaxation's first steps, and DFT finished it. No distortion of lower symmetry was looked for, except any that an order of spins or orbitals brings, so the crystal may be unstable against one.", "The hull is built from a list of measured and predicted phases of these elements, in the same method. Most of those were relaxed by a learned potential and then loosely by DFT, which in a few left the potential's cell as it was.", "In our tests the cohesive energies of 22 transition metals missed by 0.4 eV per atom on average, and a compound carries its elements' errors in proportion.", "The formation energy is relative to bcc Ba, fcc Sr (ferromagnetic in r²SCAN, unlike the real metal; the moments lower that metal by about 8 meV per Sr atom), fcc Cu and N₂ molecules.", "Our list of phases has no other structure of this formula, so none was compared."], "caution": "Some of these results are doubtful; see the notes after them.", "values": {"formation_energy_eV_per_atom": -0.612, "energy_above_hull_meV_per_atom": 7, "cohesive_energy_eV_per_atom": 3.9, "band_gap_eV": 0.07, "gap_is_direct": false, "least_direct_gap_eV": 0.16, "density_g_per_cm3": 4.63, "volume_Å3_per_atom": 21.9, "magnetic_order": "none", "dimensions_of_bonding": 3, "is_polar": false, "nearest_neighbours_Å": {"Cu–N": 1.85, "Sr–N": 2.55, "Ba–N": 2.94}, "neighbours": {"Ba": "4 N at 2.94 Å [BaN₄, all to one side, with angles of 88 and 157°]", "Sr": "4 N at 2.55 to 2.75 Å [SrN₄, with angles of 93 to 161°]", "Cu": "2 N at 1.85 Å (178° apart)", "N": "1 Cu at 1.85 Å, 4 Sr at 2.55 to 2.75 Å and 1 Ba at 2.94 Å"}, "shortest_distances_of_other_pairs_Å": {"Sr–Cu": 3.11, "Sr–Sr": 3.48, "Ba–Cu": 3.51, "Ba–Sr": 3.73, "Cu–Cu": 3.86}, "lowest_mixture_of_other_formulas": [{"formula": "Sr6Cu3N5", "space_group": "P4_2mc", "share_of_atoms": 0.849, "formation_energy_eV_per_atom": -0.617, "structure_is_from": "the Materials Project"}, {"formula": "Ba12N7", "space_group": "P2/m", "share_of_atoms": 0.136, "formation_energy_eV_per_atom": -0.624, "structure_is_from": "our own calculations"}, {"formula": "BaN2", "space_group": "C2/c", "share_of_atoms": 0.016, "formation_energy_eV_per_atom": -0.68, "structure_is_from": "the Materials Project"}], "energy_above_that_mixture_meV_per_atom": 7}, "structure": {"origin_choice": 2, "cell": {"a": 8.734, "c": 12.632}, "sites": [["Ba", "4c", 0.25, 0.25, 0.1549], ["Sr", "16g", 0.0798, 0.6318, 0.0931], ["Cu", "8f", 0.0939, 0.9061, 0.25], ["N", "16g", 0.059, 0.6342, 0.8916]], "relaxed_in": "r²SCAN", "before_relaxation": {"source": "a guess, made by putting other elements into another crystal's structure, and relaxing or resizing it with learned potentials", "space_group": "P4/ncc", "origin_choice": 2, "cell": {"a": 8.708, "c": 12.643}, "sites": [["Ba", "4c", 0.25, 0.25, 0.1564], ["Sr", "16g", 0.0773, 0.6326, 0.0932], ["Cu", "8f", 0.096, 0.904, 0.25], ["N", "16g", 0.0577, 0.6359, 0.8914]]}}, "notes_on_the_results": {"notes": ["With a gap as narrow as this crystal's, r²SCAN can put the wrong valley lowest, as it does in Ge.", "Through its 4 N, Ba shares edges with 4 Sr, and corners with 8 Sr. Through its 4 N, Sr shares edges with 1 Ba and 4 Sr, and corners with 2 Ba and 4 Sr (Sr–N–Sr 107 to 164°). That count leaves out Cu.", "The relaxed crystal is itself among the listed phases, one built by analogy with a form of BaCa₄Cu₂N₄.", "No moments survive from a start with parallel spins.", "The band gap is indirect, from a point near k = (0.4, 0, 0) to Γ. At their nearest, the two edges' k-points lie 0.29 Å⁻¹ apart. The least direct gap lies at Γ. Here k is in the reciprocal axes of the conventional cell.", "In r²SCAN, a gap as narrow as this crystal's is often half the real one, or less."]}, "run_times": {"relaxation_and_ground_state": ["The learned potential PET-MAD, first guess at the structure, which DFT may not use (44 atoms): 12 s on 4 vCPUs (AMD EPYC).", "r²SCAN single point, 4 runs (44 atoms): from 12 s (36 k-points, light settings) to 26 s (96 k-points) on 16 vCPUs (AMD EPYC), summing to 77 s.", "r²SCAN relaxation (44 atoms, 36 k-points, 4 steps): 22 s on 16 vCPUs (AMD EPYC).", "r²SCAN single point with band energies, 3 runs (44 atoms, 64 k-points): from 30 s (bands at 10 k-points) to 50 s (bands at 46 k-points) on 16 vCPUs (AMD EPYC), summing to 1.9 min.", "Together these used 57 vCPU-minutes."]}}